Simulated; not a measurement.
{"formula": "Mg3BiSb", "space_group": "P-1", "property": "orbital make-up of the electronic states", "method": {"name": "r²SCAN+rVV10, with Löwdin's projections of the states", "program": "our DFT code", "known_error": "In our tests on 61 crystals, our DFT code and VASP agreed within 0.05 eV on a centre and 1 point on a share nine times in ten, but another choice of orbitals often changes a share by 10 to 60% of itself, and typically moves a centre by 0.1 eV, or by 0.3 for an early metal's d and 0.7 for a metal's p."}, "notes": ["Our DFT code projects the states on free atoms' orbitals, made orthogonal by Löwdin's method, and our own script averages over energy, so counts and shares are approximate.", "A shell's centre is the mean energy of the middle 80% of its filled states, over all its element's atoms, and its marks are the means around their 10% and 90% points. Its count includes its share of the bonds, so a formally empty shell has one too.", "Energies are from the valence-band top, and states are counted down to −17 eV. A shell may have gaps between its marks, so its centre is a mean and needn't be a level. Weight in a distant band can pull a mark far out, and the centre too.", "The shares of the highest filled and the lowest empty state are means over any states that are degenerate with them. Those within 0.3 eV can differ, since a flatter band nearby can outweigh that state.", "These states are calculated without spin–orbit coupling, which would split Bi 6p and Sb 5p, and could mix or swap the make-up of the band edges.", "The remaining notes are on the crystal's structure and ground state.", "The ground state's two gaps alone don't show whether spin–orbit coupling has inverted the bands.", "Without spin–orbit coupling, the gap in r²SCAN+rVV10 of a compound of Pb, Bi or Po can be far wider than the real one, as it is in PbTe and Bi₂Te₃.", "With spin–orbit coupling a gap in r²SCAN+rVV10 is usually too narrow, unless the bands are inverted, so it needn't be nearer the real one than the gap without."], "caution": "Some of these results are doubtful; see the notes after them.", "values": {"filled_shells": {"Bi 6s": {"electrons_per_atom": 1.8, "centre_eV": -10.71, "lower_mark_eV": -11.0, "upper_mark_eV": -8.8}, "Bi 6p": {"electrons_per_atom": 4.9, "centre_eV": -2.07, "lower_mark_eV": -3.9, "upper_mark_eV": -0.7}, "Sb 5s": {"electrons_per_atom": 1.8, "centre_eV": -9.25, "lower_mark_eV": -9.6, "upper_mark_eV": -6.9}, "Sb 5p": {"electrons_per_atom": 4.9, "centre_eV": -2.26, "lower_mark_eV": -4.1, "upper_mark_eV": -0.9}}, "shares_within_0.3_eV_of_the_valence_band_top_percent": {"Bi 6p": 85, "Sb 5p": 10, "the rest": 5}, "shares_within_0.3_eV_of_the_conduction_band_bottom_percent": {"Sb 5p": 3, "Bi 6p": 2, "Sb 5s": 1, "Bi 6s": 1, "the rest": 93}, "shares_of_the_highest_filled_state_percent": {"Bi 6p": 93, "Sb 5p": 4, "the rest": 3}, "shares_of_the_lowest_empty_state_percent": {"Sb 5s": 2, "the rest": 97}}, "structure": {"cell": {"a": 4.665, "b": 8.217, "c": 8.301, "alpha": 98.52, "beta": 90, "gamma": 106.22}, "sites": [["Mg", "2i", 0.0633, 0.1175, 0.2058], ["Mg", "2i", 0.1855, 0.3672, 0.5774], ["Mg", "2i", 0.3106, 0.6279, 0.9344], ["Bi", "2i", 0.1276, 0.2456, 0.8872], ["Sb", "2i", 0.3662, 0.7381, 0.6186]], "relaxed_in": "r²SCAN+rVV10", "starting_structure": "a calculated one from the Alexandria database"}, "ground_state": {"method": "r²SCAN+rVV10", "program": "our DFT code", "energy_above_hull_meV_per_atom": 20, "magnetic_order": "none"}, "notes_on_the_results": {"notes": ["The rest of the states lies in shells that aren't named, such as most elements' outer s, or in no orbital, as between the atoms. At the conduction-band bottom it is so large that the named shells are a poor description. Most metals' empty p shells aren't projected on, so their neighbours' counts and shares take in part of that weight.", "The remaining notes are on the crystal's structure and ground state.", "Another structure of this formula, one from the Materials Project in space group P3m1, lies 14 meV per atom below the crystal."]}, "run_times": {"this_property": ["Our DFT code, r²SCAN+rVV10 single point with density of states (10 atoms, 72 k-points, 637-point k-mesh for the density of states): 37 s on 16 vCPUs (AMD EPYC)."]}}